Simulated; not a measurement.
{"formula": "Ta3VMn4", "space_group": "P4/mmm", "property": "magnetic ground state among collinear orders", "method": {"name": "r²SCAN", "program": "dft", "known_error": "On metals of V to Ni other than oxides and halides in our tests, it told rightly whether a magnet has a net moment or is an antiferromagnet in 82 of 96, made strong magnets' net moments 14% too large on average, and gave moments to 13 of 22 that have no magnetic order. Its competing phases and elements may have used any of our builds. Put on one zero, their energies agreed within 0.13 meV per atom in nine of ten, but about one magnetic run in fifty ended in another state."}, "notes": ["The moments are spins alone, and a site's is that within a sphere whose radius is about 0.4 of its atom's shortest bond.", "A label such as Ta2 counts that element's sites, in the structure's order.", "The values with spin–orbit coupling rest on a further run, with no atom moved and the spins started along c. All the others leave it out.", "The polarisation is averaged over about 0.1 eV.", "Moments that are too large can reverse the polarisation's sign, as they do in iron.", "In our tests r²SCAN made most magnetic metals' net moments too large, a few by over half. A weak moment can be several times too large, and even a large one may not be real."], "caution": "Some of these results are doubtful; see the notes after them.", "structure": {"cell": {"a": 3.043, "c": 12.176}, "sites": [["Ta", "1a", 0, 0, 0], ["Ta", "2g", 0, 0, 0.249], ["V", "1b", 0, 0, 0.5], ["Mn", "2h", 0.5, 0.5, 0.1257], ["Mn", "2h", 0.5, 0.5, 0.3821]], "relaxed_in": "r²SCAN", "starting_structure": "a calculated one from the Alexandria database"}, "values": {"magnetic_order": "ferrimagnetic", "kind_of_order_is_decided_in_this_method": true, "net_moment_μB_per_formula_unit": 1.57, "magnetisation_T": 0.16, "site_moments_μB": {"Ta2": -0.31, "V": -1.88, "Mn2": 2.48}, "spin_polarisation_at_fermi_level_percent": 26, "with_spin_orbit": {"sizes_of_spin_moments_μB": {"Ta": {"from": 0.0, "to": 0.31}, "V": 1.89, "Mn": {"from": 0.0, "to": 2.47}}, "net_spin_moment_μB_per_formula_unit": 1.56}, "without_it_on_the_same_k_points": {"sizes_of_spin_moments_μB": {"Ta": {"from": 0.0, "to": 0.31}, "V": 1.89, "Mn": {"from": 0.0, "to": 2.47}}, "net_spin_moment_μB_per_formula_unit": 1.51}, "list_of_orders": [{"order": "the ground state's order (spins opposed in all of the Mn2–V pairs at 2.59 Å and none of the Mn2–Mn2 pairs at 9.30 Å)", "energy_meV_per_magnetic_atom": 0}, {"order": "spins opposed in all of the Mn2–V pairs at 2.59 Å and all of the Mn2–Mn2 pairs at 9.30 Å", "energy_meV_per_magnetic_atom": 6.3}]}, "ground_state": {"method": "r²SCAN", "program": "dft", "energy_above_hull_meV_per_atom": 53}, "notes_on_the_results": {"notes": ["By their coarse meshes of k-points, the list's energies can be several meV off.", "Spins are opposed in all of the Mn2–V pairs at 2.59 Å and in none of the Mn2–Mn2 pairs at 2.87 Å.", "This is the lowest state found from 25 collinear starts. The list's distances and energies, per magnetic atom, are from rougher runs with fewer k-points, on one structure close to the final one. With the two compared states relaxed and with the full k-points, this state lies 4.1 meV per magnetic atom below the state without moments. The atoms that count as magnetic here are all of the V and half of the Mn."]}}